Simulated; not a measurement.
{"formula": "LiTlReBr6", "space_group": "P-31c", "property": "magnetic ordering temperature, exchange couplings and magnons", "method": {"name": "r²SCAN+rVV10 fit to collinear orders' energies, with a classical Monte Carlo", "program": "The DFT code and UppASD 6.0.2", "known_error": "On insulators in our tests, it came within a quarter of the measured ordering temperature for 8 of 17, and was mostly too high."}, "notes": ["These values belong to the calculated collinear order, which may well not be the real one, and another order would have others.", "The couplings are from the energies of collinear orders, with the relaxed crystal held. 9 runs were made, in cells of up to 36 atoms. The k-meshes have 8 to 32 points.", "The Curie–Weiss temperature is much rougher than an ordering temperature, and can have the wrong sign where couplings compete.", "With the same couplings, quantum spins S would have mean-field and Curie–Weiss temperatures (S + 1)/S times as large as these classical ones.", "The values leave out spin–orbit coupling.", "The remaining notes are on the crystal's structure and ground state.", "Without a U, the gap in r²SCAN+rVV10 of a compound with moments on an open d shell can be several times too narrow.", "With spin–orbit coupling a gap in r²SCAN+rVV10 is usually too narrow, so it needn't be nearer the real one than the gap without.", "The magnetic orders were compared without spin–orbit coupling, which is strong on Re, and can change which is lowest.", "r²SCAN+rVV10 can choose the wrong magnetic order, or give one to a crystal that really has none."], "caution": "Some of these results are doubtful; see the notes after them.", "values": {"neel_temperature_K": null}, "structure": {"cell": {"a": 6.783, "c": 13.984}, "sites": [["Li", "2c", "1/3", "2/3", 0.25], ["Tl", "2b", 0, 0, 0], ["Re", "2d", "2/3", "1/3", 0.25], ["Br", "12i", 0.0195, 0.378, 0.6452]], "relaxed_in": "r²SCAN+rVV10", "starting_structure": "a calculated one from the Alexandria database"}, "ground_state": {"method": "r²SCAN+rVV10", "program": "dft", "energy_above_hull_meV_per_atom": 60, "magnetic_order": "antiferromagnetic"}, "notes_on_the_results": {"notes": ["The fit is too poor for any of the figures below to be given as a value. Such a misfit comes from couplings of more than two spins, from orbitals that are filled differently in different orders, or from longer couplings than could be fitted.", "They are fitted to E = −Σ J e·e over pairs of unit vectors, so a positive J favours parallel spins. There are 2 couplings, out to 8.0 Å, which take in those of longer bonds. The fit misses the energies by 1.4 meV per spin, where those energies span 10 meV per spin. The spins are Re 3.0 μB, by the orders' net moments.", "The chief couplings in meV, each with the first atom's number of such neighbours and how their spins lie: Re–Re −1.56 (6 at 6.78 Å, 67% opposed), −0.98 (6 at 8.01 Å, 33% opposed).", "All of one atom's couplings add up to: Re +1.17 meV. In such a sum each counts as positive where it favours this order. In the model, parallel spins lie 8.2 meV per spin above this order, with the structure held.", "Cooled in UppASD, the model ends in a spiral or canted state, 2.1 meV per spin below this order. That gain is 77.9% of the cooled state's energy. In that state the Re–Re pairs at 6.78 Å that are parallel in this order have a mean cosine of −0.90, and the Re–Re pairs at 6.78 Å that are opposed in this order have a mean cosine of −0.20. The gain is under twice what the fit misses its own energies by, so it doesn't show which state is really lower.", "In a classical Monte Carlo (UppASD) the cooled state orders at 6.3 K, against 20 K in mean field. That state isn't the collinear order that was calculated. In one direction the order has next to no stiffness, so the Monte Carlo's figure depends much on the shape of the sample that was simulated, and isn't given as a value. The Curie–Weiss temperature is −59 K for these classical spins.", "The remaining notes are on the crystal's structure and ground state.", "The ground state's band edges weren't searched for again with spin–orbit coupling, so its gap with that may be too wide."]}, "run_times": {"this_property": ["r²SCAN+rVV10 single point, 7 runs (36 atoms, spin-polarised): from 12 s to 23 s (both of those: 8 k-points) on 16 vCPUs (Intel Xeon), summing to 2.0 min.", "r²SCAN+rVV10 single point, 2 runs (18 atoms, 32 k-points, spin-polarised): 23 to 40 s each on 4 vCPUs (Intel Xeon).", "UppASD, classical Heisenberg Monte Carlo temperature scan with the model's ground state (4 spins and 24 couplings per cell, supercells of some thousands of spins): 20 s on 16 vCPUs (AMD EPYC).", "Together these used 42 vCPU-minutes."]}}